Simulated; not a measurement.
{"formula": "BeAl2O4", "space_group": "Pnma", "property": "relaxed structure and ground state", "method": {"name": "MS2", "program": "VASP 6.6.1", "in_general": "The crystal is relaxed with density functional theory in VASP, a plane-wave PAW code, using MS2, a meta-GGA functional, with spin. DFT starts from a learned potential's guess (PET-MAD or PET-OMat) where that lies near the starting structure, and from the starting structure too where the guess goes far. A few collinear magnetic orders are tried wherever a moment survives, and the relaxation keeps the starting symmetry unless such an order lowers it. All this is at 0 K, for perfectly ordered crystals, without zero-point energy, spin–orbit coupling, a Hubbard U or long-range dispersion forces. VASP gives the energies, forces and stresses, and our own optimiser moves the atoms and the cell, with the stress corrected for the finite cutoff. In our tests, runs on one structure settled in states up to 0.17 eV per atom apart, and volumes were up to 8% too small."}, "values": {"volume_Å3_per_atom": 8.11, "density_g_per_cm3": 3.72, "formation_energy_eV_per_atom": -3.086, "band_gap_eV": 6.97, "least_direct_gap_eV": 6.97, "magnetic_order": "none"}, "structure": {"cell": {"a": 9.395, "b": 5.468, "c": 4.418}, "sites": [["Be", "4c", 0.0924, 0.25, 0.433], ["Al", "4a", 0, 0, 0], ["Al", "4c", 0.2724, 0.25, 0.995], ["O", "4c", 0.0904, 0.25, 0.7868], ["O", "4c", 0.4333, 0.25, 0.2408], ["O", "8d", 0.1634, 0.0157, 0.2566]], "relaxed_in": "MS2", "starting_structure": "a measured one from the Crystallography Open Database", "before_relaxation": {"space_group": "Pnma", "cell": {"a": 9.396, "b": 5.471, "c": 4.424}, "sites": [["Be", "4c", 0.0929, 0.25, 0.4333], ["Al", "4a", 0, 0, 0], ["Al", "4c", 0.2731, 0.25, 0.9949], ["O", "4c", 0.0901, 0.25, 0.7874], ["O", "4c", 0.433, 0.25, 0.2422], ["O", "8d", 0.1631, 0.0154, 0.2568]]}}, "measured": ["Measured at 298 K: a = 9.396 Å, b = 5.471 Å and c = 4.424 Å (Hazen and Finger, Physics and Chemistry of Minerals, 1987; COD 9005861). The relaxed volume is 0.2% smaller. In the measured cell, the relaxed fractional coordinates put every atom within 0.01 Å of its measured place."], "notes_on_the_results": {"notes": ["Relaxed BeAl₂O₄: space group Pnma, 28 atoms in the primitive cell, 8.11 Å³ per atom, 3.72 g/cm³", "Neighbours: Be has 4 O (1 at 1.56, 2 at 1.64 and 1 at 1.68 Å) [BeO₄ tetrahedron, angles 98 to 119°]. Al1 has 6 O (2 at 1.86, 2 at 1.89 and 2 at 1.91 Å) [AlO₆ octahedron, angles 83 to 97°]. Al2 has 6 O at 1.86 to 2.01 Å [AlO₆ octahedron, angles 79 to 100°]. O1 has 1 Be at 1.56 Å and 3 Al (2 at 1.86 and 1 at 1.94 Å). O2 has 1 Be at 1.68 Å and 3 Al (1 at 1.86 and 2 at 1.89 Å). O3 has 1 Be at 1.64 Å and 3 Al (1 at 1.89, 1 at 1.91 and 1 at 2.01 Å). The shortest Be–Al distance is 2.51 Å, Al–Al 2.73 Å and Be–Be 3.29 Å.", "Formation energy: −3.086 eV per atom, from hcp Be (space group P6_3/mmc), fcc Al (space group Fm-3m) and O₂ molecules.", "Magnetism: no moments survive from a start with parallel spins.", "Band gap (MS2): 6.97 eV, direct, at Γ."]}, "run_times": {"this_calculation": ["VASP, MS2 single point, 2 runs (28 atoms): 5.8 min (24 k-points, spin-polarised, light settings) and 6.6 min (80 k-points) on 4 vCPUs (AMD EPYC).", "The learned potential PET-OMat, finite-difference Hessian to precondition DFT's relaxation (28 atoms): 14 s on 4 vCPUs (AMD EPYC).", "VASP, MS2 relaxation (28 atoms, 24 k-points, 3 steps): 3.1 min on 16 vCPUs (AMD EPYC).", "VASP, MS2 single point with band energies (28 atoms, 48 k-points, bands at 90 k-points): 9.3 min on 16 vCPUs (Intel Xeon).", "Together these used 4.2 vCPU-hours."]}}